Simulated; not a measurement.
{"series": "Permittivity and gap: anatase TiO₂ with n times 1 Sc for Ti and 1 Ta for Ti, in the lowest arrangement found, stress-free", "what_changes": "the share", "about": "These values are gathered from the members' own records, and the series may have further members that aren't given here. A pair of members is compared in the methods that have both. The methods disagree on it if two put it in opposite orders, each by more than any stated margin, and it's otherwise too close to tell if one is within that margin. Signs are counted likewise. A percentage is null where the mean size is within the margin. Agreement between methods doesn't show that they're right.", "quantities": [{"quantity": "1000 over the mean static permittivity", "methods_and_checks": [{"for": ["n = 0"], "about": "DFT in VASP at 0 K, in small ordered cells, from structures that the learned potential PET-MAD proposed. Each functional has its own relaxations. A ferroelectric cell's permittivity is that of one frozen domain. So a dopant or strain that makes it more polar can lower it here, and yet raise it at room temperature, by bringing the Curie point nearer. No such permittivity has a check against measurements. Of the checks against measurements that bear on such cells, r²SCAN+rVV10 passed 1 and missed 2, as the members' records say."}, {"for": ["n = 1 in 16 formula units, Ti₁₄ScTaO₃₂", "n = 1 in 8 formula units, Ti₆ScTaO₁₆", "n = 2 in 8 formula units, Ti₄Sc₂Ta₂O₁₆", "n = 4 in 8 formula units, Sc₄Ta₄O₁₆"], "about": "DFT in VASP at 0 K, in small ordered cells, from structures that the learned potential PET-MAD proposed. Each functional has its own relaxations. A ferroelectric cell's permittivity is that of one frozen domain. So a dopant or strain that makes it more polar can lower it here, and yet raise it at room temperature, by bringing the Curie point nearer. No such permittivity has a check against measurements. Of the checks against measurements that bear on such cells, r²SCAN+rVV10 passed 1 and missed 3, as the members' records say. It missed the check of changes with doping and alloying. A doped cell is one arrangement in one shape of cell, either of which can decide the sign of a change."}], "members": [{"member": "n = 0", "r²SCAN+rVV10": 21.0, "PBEsol": 19.3, "LDA": 22.4}, {"member": "n = 1 in 16 formula units, Ti₁₄ScTaO₃₂", "note": "As the cell repeats, its added Sc and Ta atoms form endless rows of sites under 4 Å apart.", "r²SCAN+rVV10": 19.1, "PBEsol": 16.4, "LDA": 21.8}, {"member": "n = 1 in 8 formula units, Ti₆ScTaO₁₆", "note": "As the cell repeats, its added Sc and Ta atoms form endless sheets of sites under 4 Å apart.", "r²SCAN+rVV10": 15.7, "PBEsol": 12.2, "LDA": 19.8}, {"member": "n = 2 in 8 formula units, Ti₄Sc₂Ta₂O₁₆", "note": "As the cell repeats, its added Sc and Ta atoms form endless sheets of sites under 4 Å apart.", "r²SCAN+rVV10": 24.2, "PBEsol": 23.2, "LDA": 19.6}, {"member": "n = 4 in 8 formula units, Sc₄Ta₄O₁₆", "note": "As the cell repeats, its added Sc and Ta atoms form an endless network of sites under 4 Å apart.", "r²SCAN+rVV10": 66.6, "PBEsol": 63.9, "LDA": 67.1}], "agreement": {"margin": 0.6, "all methods": {"on_each_member's_sign": {"agree": 5, "disagree": 0}, "on_each_pair's_order": {"agree": 6, "disagree": 2, "too_close_to_tell": 2}}, "PBEsol against r²SCAN+rVV10": {"on_each_member's_sign": {"agree": 5, "disagree": 0}, "on_each_pair's_order": {"agree": 10, "disagree": 0}, "mean_difference": -2.32, "mean_absolute_difference_as_percent_of_the_mean_size": 7.9, "mean_absolute_difference_in_changes_between_members_as_percent_of_their_mean_size": 5.6}, "LDA against r²SCAN+rVV10": {"on_each_member's_sign": {"agree": 5, "disagree": 0}, "on_each_pair's_order": {"agree": 6, "disagree": 2, "too_close_to_tell": 2}, "mean_difference": 0.82, "mean_absolute_difference_as_percent_of_the_mean_size": 9.1, "mean_absolute_difference_in_changes_between_members_as_percent_of_their_mean_size": 18.3}}}, {"quantity": "the permittivity between fields of ±1 MV/cm along the most polarisable axis", "methods_and_checks": [{"for": ["n = 0"], "about": "DFT in VASP at 0 K, in small ordered cells, from structures that the learned potential PET-MAD proposed. Each functional has its own relaxations. Of the checks against measurements that bear on such cells, r²SCAN+rVV10 passed none and missed 1, as the members' records say."}, {"for": ["n = 1 in 16 formula units, Ti₁₄ScTaO₃₂", "n = 1 in 8 formula units, Ti₆ScTaO₁₆", "n = 2 in 8 formula units, Ti₄Sc₂Ta₂O₁₆", "n = 4 in 8 formula units, Sc₄Ta₄O₁₆"], "about": "DFT in VASP at 0 K, in small ordered cells, from structures that the learned potential PET-MAD proposed. Each functional has its own relaxations. Of the checks against measurements that bear on such cells, r²SCAN+rVV10 passed none and missed 1, as the members' records say. A doped cell is one arrangement in one shape of cell, either of which can decide the sign of a change."}], "members": [{"member": "n = 0", "r²SCAN+rVV10": 57.3, "PBEsol": 62.6, "LDA": 53.1}, {"member": "n = 1 in 16 formula units, Ti₁₄ScTaO₃₂", "note": "As the cell repeats, its added Sc and Ta atoms form endless rows of sites under 4 Å apart.", "r²SCAN+rVV10": 64.8, "PBEsol": 72.7, "LDA": 57.0}, {"member": "n = 1 in 8 formula units, Ti₆ScTaO₁₆", "note": "As the cell repeats, its added Sc and Ta atoms form endless sheets of sites under 4 Å apart.", "r²SCAN+rVV10": 74.0, "PBEsol": 84.2, "LDA": 62.6}, {"member": "n = 2 in 8 formula units, Ti₄Sc₂Ta₂O₁₆", "note": "As the cell repeats, its added Sc and Ta atoms form endless sheets of sites under 4 Å apart.", "r²SCAN+rVV10": 49.4, "PBEsol": 53.3, "LDA": 46.5}, {"member": "n = 4 in 8 formula units, Sc₄Ta₄O₁₆", "note": "As the cell repeats, its added Sc and Ta atoms form an endless network of sites under 4 Å apart.", "r²SCAN+rVV10": 15.7, "PBEsol": 16.4, "LDA": 15.6}], "agreement": {"margin": 1.9, "all methods": {"on_each_member's_sign": {"agree": 5, "disagree": 0}, "on_each_pair's_order": {"agree": 10, "disagree": 0}}, "PBEsol against r²SCAN+rVV10": {"on_each_member's_sign": {"agree": 5, "disagree": 0}, "on_each_pair's_order": {"agree": 10, "disagree": 0}, "mean_difference": 5.6, "mean_absolute_difference_as_percent_of_the_mean_size": 10.7, "mean_absolute_difference_in_changes_between_members_as_percent_of_their_mean_size": 17.4}, "LDA against r²SCAN+rVV10": {"on_each_member's_sign": {"agree": 5, "disagree": 0}, "on_each_pair's_order": {"agree": 10, "disagree": 0}, "mean_difference": -5.28, "mean_absolute_difference_as_percent_of_the_mean_size": 10.1, "mean_absolute_difference_in_changes_between_members_as_percent_of_their_mean_size": 20.8}}}, {"quantity": "the gap, in eV", "methods_and_checks": [{"for": ["n = 0"], "about": "DFT in VASP at 0 K, in small ordered cells, from structures that the learned potential PET-MAD proposed. Each functional has its own relaxations, but for the hybrids and any G₀W₀, which are on the r²SCAN+rVV10 structures. Of the checks against measurements that bear on such cells, HSE06 passed 1 and missed none, as the members' records say."}, {"for": ["n = 1 in 16 formula units, Ti₁₄ScTaO₃₂", "n = 1 in 8 formula units, Ti₆ScTaO₁₆", "n = 2 in 8 formula units, Ti₄Sc₂Ta₂O₁₆", "n = 4 in 8 formula units, Sc₄Ta₄O₁₆"], "about": "DFT in VASP at 0 K, in small ordered cells, from structures that the learned potential PET-MAD proposed. Each functional has its own relaxations, but for the hybrids and any G₀W₀, which are on the r²SCAN+rVV10 structures. Of the checks against measurements that bear on such cells, HSE06 passed 1 and missed none, as the members' records say. A doped cell is one arrangement in one shape of cell, either of which can decide the sign of a change."}], "members": [{"member": "n = 0", "r²SCAN+rVV10": 2.55, "PBEsol": 2.14, "LDA": 2.11, "HSE06": 3.69, "dielectric-dependent hybrid": 3.5, "G₀W₀": 3.91}, {"member": "n = 1 in 16 formula units, Ti₁₄ScTaO₃₂", "note": "As the cell repeats, its added Sc and Ta atoms form endless rows of sites under 4 Å apart.", "r²SCAN+rVV10": 2.56, "PBEsol": 2.17, "LDA": 2.14, "HSE06": 3.71, "dielectric-dependent hybrid": 3.58}, {"member": "n = 1 in 8 formula units, Ti₆ScTaO₁₆", "note": "As the cell repeats, its added Sc and Ta atoms form endless sheets of sites under 4 Å apart.", "r²SCAN+rVV10": 2.51, "PBEsol": 2.12, "LDA": 2.1, "HSE06": 3.66, "dielectric-dependent hybrid": 3.59}, {"member": "n = 2 in 8 formula units, Ti₄Sc₂Ta₂O₁₆", "note": "As the cell repeats, its added Sc and Ta atoms form endless sheets of sites under 4 Å apart.", "r²SCAN+rVV10": 2.6, "PBEsol": 2.24, "LDA": 2.11, "HSE06": 3.76, "dielectric-dependent hybrid": 3.86}, {"member": "n = 4 in 8 formula units, Sc₄Ta₄O₁₆", "note": "As the cell repeats, its added Sc and Ta atoms form an endless network of sites under 4 Å apart.", "r²SCAN+rVV10": 4.21, "PBEsol": 3.69, "LDA": 3.66, "HSE06": 5.35, "dielectric-dependent hybrid": 5.81}], "agreement": {"margin": 0.02, "all methods": {"on_each_member's_sign": {"agree": 5, "disagree": 0}, "on_each_pair's_order": {"agree": 4, "disagree": 2, "too_close_to_tell": 4}}, "PBEsol against r²SCAN+rVV10": {"on_each_member's_sign": {"agree": 5, "disagree": 0}, "on_each_pair's_order": {"agree": 8, "disagree": 0, "too_close_to_tell": 2}, "mean_difference": -0.414, "mean_absolute_difference_as_percent_of_the_mean_size": 14.3, "mean_absolute_difference_in_changes_between_members_as_percent_of_their_mean_size": 9.9}, "LDA against r²SCAN+rVV10": {"on_each_member's_sign": {"agree": 5, "disagree": 0}, "on_each_pair's_order": {"agree": 5, "disagree": 1, "too_close_to_tell": 4}, "mean_difference": -0.462, "mean_absolute_difference_as_percent_of_the_mean_size": 16.0, "mean_absolute_difference_in_changes_between_members_as_percent_of_their_mean_size": 10.1}, "HSE06 against r²SCAN+rVV10": {"on_each_member's_sign": {"agree": 5, "disagree": 0}, "on_each_pair's_order": {"agree": 9, "disagree": 0, "too_close_to_tell": 1}, "mean_difference": 1.15, "mean_absolute_difference_as_percent_of_the_mean_size": 39.8, "mean_absolute_difference_in_changes_between_members_as_percent_of_their_mean_size": 1.4}, "dielectric-dependent hybrid against r²SCAN+rVV10": {"on_each_member's_sign": {"agree": 5, "disagree": 0}, "on_each_pair's_order": {"agree": 7, "disagree": 1, "too_close_to_tell": 2}, "mean_difference": 1.18, "mean_absolute_difference_as_percent_of_the_mean_size": 41.0, "mean_absolute_difference_in_changes_between_members_as_percent_of_their_mean_size": 44.6}}}]}